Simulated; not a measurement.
{"formula": "Sc5ZrCo6", "space_group": "Cmmm", "property": "relaxed structure and formation energy", "method": {"name": "r²SCAN", "program": "dft", "known_error": "On magnetic metals in our tests, it missed measured formation enthalpies by 0.08 eV per atom and volumes by 2% on average. Its competing phases and elements may have used any of our builds. Put on one zero, their energies agreed within 0.13 meV per atom in nine of ten, but about one magnetic run in fifty ended in another state."}, "notes": ["A learned potential took the relaxation's first steps, and DFT finished it. No distortion of lower symmetry was looked for, except any that an order of spins or orbitals brings, so the crystal may be unstable against one.", "The hull is built from a list of measured and predicted phases of these elements, in the same method. Most of those were relaxed by a learned potential and then loosely by DFT, which in a few left the potential's cell as it was.", "In our tests the cohesive energies of 22 transition metals missed by 0.4 eV per atom on average, and a compound carries its elements' errors in proportion.", "The states at the Fermi level are averaged over about 0.1 eV.", "A label such as Sc1 counts that element's sites, in the structure's order.", "The formation energy is relative to hcp Sc (ferromagnetic in r²SCAN, unlike the real metal; the moments lower that metal by about 40 meV per Sc atom), ω-Zr (lower in r²SCAN than its usual form) and ferromagnetic fcc Co (lower in r²SCAN than its usual form).", "Our list of phases has no other structure of this formula, so none was compared.", "r²SCAN puts the magnetic metals Cr, Fe and Co too low in energy beside many of their compounds, so one that has been made can seem unstable, most of all where that element is among its competing phases. In our tests, the formation energies of CoSb, Co₂P, Zr₂Co, HfCo₂, FeGe, FeSi and Cr₃Si lay about 0.1 to 0.2 eV per atom above measured ones, but those of Pt's alloys with Cr or Fe (CrPt₃, FePt, FePt₃ and Fe₃Pt) lay about as far below.", "r²SCAN can give a metal moments that are too large, or that the real one lacks, and can choose the wrong order."], "values": {"formation_energy_eV_per_atom": -0.315, "energy_above_hull_meV_per_atom": 0, "cohesive_energy_eV_per_atom": 4.83, "band_gap_eV": 0.0, "states_at_fermi_level_per_eV_per_atom": 0.36, "unenhanced_sommerfeld_coefficient_mJ_per_K2_per_mol_of_atoms": 0.86, "density_g_per_cm3": 5.93, "volume_Å3_per_atom": 15.63, "magnetic_order": "ferromagnetic", "kind_of_order_is_decided_in_this_method": true, "net_moment_μB_per_formula_unit": 2.05, "dimensions_of_bonding": 3, "is_polar": false, "nearest_neighbours_Å": {"Sc–Co": 2.71, "Zr–Co": 2.71}, "neighbours": {"Sc1": "8 Co (4 at 2.71 and 4 at 2.74 Å), 2 Zr at 3.15 Å and 4 Sc at 3.15 Å", "Sc2": "8 Co (4 at 2.73, 2 at 2.74 and 2 at 2.75 Å) and 6 Sc at 3.15 Å", "Sc3": "8 Co (2 at 2.72 and 6 at 2.73 Å), 4 Sc (2 at 3.11 and 2 at 3.15 Å) and 2 Zr at 3.17 Å", "Zr": "8 Co at 2.71 Å and 6 Sc (2 at 3.15 and 4 at 3.17 Å)", "Co1": "2 Zr at 2.71 Å, 6 Sc (2 at 2.73 and 4 at 2.74 Å) and 6 Co (1 at 3.10, 4 at 3.13 and 1 at 3.20 Å)", "Co2": "1 Zr at 2.71 Å, 7 Sc at 2.71 to 2.75 Å and 6 Co at 3.13 to 3.18 Å"}, "lowest_mixture_of_other_formulas": [{"formula": "Sc3ZrCo4", "space_group": "P4/mmm", "share_of_atoms": 0.667, "formation_energy_eV_per_atom": -0.325, "structure_is_from": "Alexandria"}, {"formula": "ScCo", "space_group": "Pm-3m", "share_of_atoms": 0.333, "formation_energy_eV_per_atom": -0.295, "structure_is_from": "the Materials Project"}], "energy_above_that_mixture_meV_per_atom": 0}, "structure": {"cell": {"a": 4.455, "b": 13.361, "c": 6.301}, "sites": [["Sc", "2a", 0, 0, 0], ["Sc", "4i", 0, 0.3332, 0], ["Sc", "4j", 0, 0.3314, 0.5], ["Zr", "2d", 0, 0, 0.5], ["Co", "4l", 0, 0.5, 0.2541], ["Co", "8n", 0, 0.1651, 0.2509]], "relaxed_in": "r²SCAN", "before_relaxation": {"source": "a calculated one from the Alexandria database", "space_group": "Cmmm", "cell": {"a": 4.43, "b": 13.291, "c": 6.29}, "sites": [["Sc", "2a", 0, 0, 0], ["Sc", "4i", 0, 0.3332, 0], ["Sc", "4j", 0, 0.3311, 0.5], ["Zr", "2d", 0, 0, 0.5], ["Co", "4l", 0, 0.5, 0.2542], ["Co", "8n", 0, 0.165, 0.2504]]}}, "notes_on_the_results": {"notes": ["The relaxed crystal is itself among the listed phases, one from Alexandria."]}, "run_times": {"relaxation_and_ground_state": ["The learned potential PET-OMat, first guess at the structure, which DFT may not use (12 atoms): 10 s on 4 vCPUs (AMD EPYC).", "r²SCAN single point (12 atoms, 48 k-points, spin-polarised): 39 s on 4 vCPUs (AMD EPYC).", "r²SCAN single point, 5 runs (spin-polarised, light settings): from 27 s (12 atoms, 270 k-points) to 12 min (24 atoms, 210 k-points) on 16 vCPUs (AMD EPYC), summing to 29 min.", "r²SCAN relaxation, 10 runs (spin-polarised): from 21 s (12 atoms, 192 k-points, 5 steps) to 2.1 min (24 atoms, 288 k-points, 4 steps) on 16 vCPUs (AMD EPYC), summing to 8.3 min.", "r²SCAN single point, 2 runs (12 atoms): 15 s (48 k-points, spin-polarised) and 16 s (270 k-points, light settings) on 4 vCPUs (AMD EPYC).", "r²SCAN single point, 31 runs (spin-polarised): from 12 s (12 atoms, 270 k-points, light settings) to 82 s (24 atoms, 288 k-points) on 16 vCPUs (AMD EPYC), summing to 17 min.", "r²SCAN single point with band energies (12 atoms, 576 k-points, bands at 214 k-points, spin-polarised): 33 s on 16 vCPUs (AMD EPYC).", "Together these used 15 vCPU-hours."]}}